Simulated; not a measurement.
{"formula": "Y3AlS6", "space_group": "Cmc2_1", "property": "piezoelectric response", "method": {"name": "r²SCAN, from the Berry phases and stresses of strained cells, the Born charges and the vibrations at Γ, at 0 K", "program": "dft", "known_error": "In our tests of r²SCAN on three crystals like wurtzite, d₃₃ was 2 to 20% from the measured one, and a soft crystal's coefficients, or those whose electrons' and atoms' parts largely cancel, can be much further off."}, "notes": ["The coefficients are the independent ones of one domain, in Voigt's notation, with x along a and y in the plane of a and b. e is for a held strain, and d for a free crystal. Both change sign in the inverted crystal.", "The remaining notes are on the crystal's structure and ground state.", "The gap in r²SCAN is typically 20 to 30% too narrow, by our tests."], "values": {"largest_longitudinal_e_C_per_m2": 0.07, "largest_longitudinal_d_pC_per_N": 1.2, "largest_shear_d_pC_per_N": 2.7, "size_of_hydrostatic_d_pC_per_N": 1.4, "largest_longitudinal_g_mV_m_per_N": 10.5, "largest_thickness_coupling_k2_percent": 0.1, "largest_shear_thickness_coupling_k2_percent": 0.2, "largest_clamped_film_e31f_C_per_m2": 0.22, "largest_harvesting_figure_GPa": 0.45, "e_C_per_m2": {"e15": 0.07, "e24": 0.0, "e31": -0.09, "e32": -0.21, "e33": 0.05}, "d_pC_per_N": {"d15": 2.7, "d24": -0.1, "d31": -0.4, "d32": -2.0, "d33": 1.0}, "elastic_constants_GPa": {"C11": 141, "C12": 37.7, "C13": 44.7, "C22": 115, "C23": 36.1, "C33": 143, "C44": 25.3, "C55": 27.1, "C66": 24.8}}, "structure": {"cell": {"a": 10.691, "b": 13.279, "c": 6.44}, "sites": [["Y", "4a", 0, 0.0988, 0], ["Y", "8b", 0.1846, 0.3997, 0.0864], ["Al", "4a", 0, 0.2995, 0.6271], ["S", "4a", 0, 0.2837, 0.2795], ["S", "4a", 0, 0.4575, 0.7654], ["S", "8b", 0.1627, 0.0296, 0.2924], ["S", "8b", 0.1635, 0.2333, 0.7988]], "relaxed_in": "r²SCAN", "starting_structure": "a calculated one from the Alexandria database"}, "ground_state": {"method": "r²SCAN", "program": "dft", "energy_above_hull_meV_per_atom": 0, "magnetic_order": "none"}, "notes_on_the_results": {"notes": ["The longitudinal e is largest in size along (x, y, z) = (0.00, 0.86, 0.52), at −0.07 C/m². Of that, −0.10 comes from the electrons with the atoms held, and +0.03 from the atoms' shifts.", "A plate's most nearly longitudinal thickness vibration has a coupling k² of up to 0.1%, with the plate's normal along (x, y, z) = (0.00, 0.86, 0.50). Along it, the static permittivity with the cell held is 12.0, and the stiffness against stretching is 106 GPa. A shear thickness vibration's k² is up to 0.2%, with the normal along (x, y, z) = (0.00, 0.56, 0.83). Its motion is along (x, y, z) = (0.00, 0.92, −0.40), with an e of 0.10 C/m² in size and a stiffness at zero field of 40.9 GPa. The static permittivity along that normal is 12.2.", "In a film that its substrate holds in the plane, the transverse coefficient e₃₁,f, which is the charge on its faces for a stretch in the plane, is up to 0.22 C/m² in size, with the film's normal along c. With that normal, e₃₁,f is −0.22 C/m² for a stretch along (x, y, z) = (0.00, 1.00, 0.00), against −0.11 for one across that. Of the −0.22, −0.19 comes from the electrons with the atoms held, and −0.03 from the atoms' shifts. The harvesting figure e₃₁,f²/ε is up to 0.45 GPa, with the normal along c, where the film's relative permittivity is 12.3.", "In size, the largest longitudinal d is 1.2 pC/N, along (x, y, z) = (0.63, 0.00, 0.77). The largest voltage coefficient g of a plate with electrodes on its faces, which is d over the free crystal's permittivity, both along its normal, is 10.5 mV m/N, along (x, y, z) = (0.61, 0.00, 0.79). The largest shear coefficient of any cut is 2.7 pC/N in size, with the field along a, and the shear in a plane that contains the field. The hydrostatic coefficient, which is the polarisation that an equal pressure on all sides gives, is 1.4 pC/N in size. For a field along the polar axis, in whichever sense gives the larger result, the least of the three principal strain coefficients is −1.0 pC/N."]}, "run_times": {"this_property": ["r²SCAN DFPT Γ-point phonons, permittivity and Born charges with their ground state (20 atoms, 48 k-points, further k-points of its own for the field's response): 93 s on 16 vCPUs (AMD EPYC).", "r²SCAN single point with Berry-phase polarisation, 7 runs (20 atoms, 36 k-points): 19 to 28 s each on 4 vCPUs (AMD EPYC), summing to 2.7 min.", "Together these used 36 vCPU-minutes."]}}